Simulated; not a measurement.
{"material": "amorphous SiO₂/largely crystalline HfO₂ with an oxide layer of Th", "family": "dipole layers between amorphous silica and largely crystalline hafnia", "design": {"dopant": "Th", "codopant": null, "share": 50}, "added_cations_1e14_per_cm2": {"Th": 7.26}, "method": "Learned potentials made this structure. NEP89 quenched the two films, and PET-MAD relaxed them, and then, with every mass set to 25 u, melted the middle of the stack at 5000 K, held it at 3200 K for 4.5 ps, cooled it to 1400 K in 9 ps and then to 100 K, and relaxed it. r²SCAN at 500 eV (PAW, Γ point, dipole correction) then relaxed it for up to 12 steps, towards 0.12 eV/Å. Atoms tagged 0 stayed where the potentials put them, and those tagged 2 moved as one body. The undoped stacks' and crystalline oxides' values were calculated beforehand in the DFT code, with the same PAW files. A threshold shift is the vacuum step of a blank, which is the same stack with a layer of HfO₂, less this stack's.", "check_against_measurements": "This method missed its check: for six elements, differences between mean shifts were 0.32 V off, where 0.25 was allowed and predicting no change gives 0.44. That supports a large change's direction, and not its size. The other quantities are unchecked. No measured shift was compared for Th.", "limits": "There is no silicon channel, gate metal or fixed charge, and the layer was put at the interface by hand. The potentials have no explicit long-range electrostatics. PET-MAD's energies favour large dipoles more than r²SCAN's do, so it probably exaggerates differences between layers. The slab's free faces can set its gap. The melt's height is fixed by an assumed volume for each oxide, which the added thickness mostly repeats.", "note": "This is one small glass. Its step scatters from glass to glass by 0.6 to 1.2 V, depending on the layer, so only the mean of many is a prediction. A state's shares are as the DFT code divides it among the atoms, and another division would give other shares.", "zero_of_the_shifts": "The blank only adds HfO₂ to HfO₂, which should shift nothing, yet its vacuum step lies 0.26 ± 0.05 V from that of the stack with no layer, for an unknown cause. So the zero of these shifts is unsure by about that much, and those from the blank were mostly more negative than the measured ones.", "threshold_shift_of_all_cells_V": {"mean": -0.469, "standard_error": 0.066, "cells": 127, "mean_from_the_stack_with_no_layer": -0.197}, "r2SCAN": {"vacuum_step_hafnia_less_silica_eV": -1.264, "slab_gap_eV": 4.393, "highest_filled_state_shares": {"Si": 0.0, "O": 0.93, "Hf": 0.02, "Th": 0.05}, "lowest_empty_state_shares": {"Si": 0.0, "O": 0.39, "Hf": 0.6, "Th": 0.01}, "threshold_shift_V": -0.132, "largest_force_left_eV_per_angstrom": 0.089, "dopants": {"Th": {"effective_coordination_number": 5.58, "oxygen_bond_angstrom": 2.331, "share_of_its_oxygens_on_Si": 0.35, "share_of_its_oxygens_on_Hf": 0.62}}, "Si_O_Si_bridges": 42, "oxygens_on_one_Si": 12, "O_O_bonds": 0}, "structure_from_the_learned_potentials": {"cell_angstrom": [10.5, 10.5, 29.0], "elements": "Si O O Si O O O O O O O O O O Si O O O O Si O Si O Si O O O Si O O Si O Si Si O O O O O Si O O Si Si Si Si Si O O O O O O Si Si O O O Si Si Si Si O O O O O O Si Si O O O O Hf O O Hf Hf O O Hf O O O O O Hf Hf O O Hf Hf O O Hf O O O O O Hf O O O Hf Hf Hf O O Hf O O O Hf O O O O O O O O Hf O Hf Hf Hf Hf O O O O O O O O Hf Hf Hf Hf O O O O O O Th O Th O Th O O O O O Th Th O O O O Th Th Th O O", "tags": "100111110011010010000000101011011001100100010100000110010011110011111001221221222221111112221121211121212221121212221122112211212111221212221111111111111111111111111111", "positions_angstrom": [[5.975, 5.639, 9.75], [6.033, 1.217, 6.21], [3.886, 8.082, 8.526], [4.188, 6.767, 11.919], [8.158, 8.406, 12.742], [0.074, 7.651, 11.821], [9.849, 0.858, 9.633], [9.316, 6.332, 14.012], [4.447, 2.524, 7.937], [1.002, 2.716, 5.174], [2.564, 2.036, 12.588], [7.628, 2.01, 10.765], [8.086, 0.843, 7.896], [1.425, 7.731, 9.594], [3.244, 1.565, 8.467], [6.092, 9.52, 7.742], [7.126, 6.728, 10.036], [9.304, 9.105, 7.945], [6.905, 5.936, 5.939], [1.547, 9.244, 5.777], [5.449, 5.414, 8.189], [9.769, 4.477, 8.406], [0.288, 3.91, 7.306], [2.596, 6.413, 5.9], [0.799, 4.28, 14.778], [10.462, 9.365, 5.498], [8.232, 9.555, 10.289], [6.982, 0.121, 6.913], [5.141, 8.046, 12.141], [5.163, 9.723, 10.252], [2.14, 1.703, 5.788], [10.321, 2.811, 11.109], [5.225, 9.645, 11.865], [4.805, 9.402, 8.714], [7.857, 9.764, 5.844], [8.875, 3.276, 8.963], [4.329, 5.93, 13.302], [8.753, 5.523, 7.716], [1.642, 5.239, 5.302], [5.575, 6.022, 14.386], [5.622, 3.816, 6.038], [9.032, 7.354, 5.881], [8.516, 5.862, 6.152], [8.227, 9.837, 11.927], [4.952, 2.414, 6.386], [3.166, 2.681, 11.27], [9.152, 8.893, 6.31], [4.192, 6.049, 5.881], [2.104, 0.169, 5.236], [2.278, 7.878, 5.195], [9.487, 4.816, 5.291], [2.751, 1.842, 9.946], [2.581, 7.081, 11.892], [5.515, 5.344, 6.553], [2.284, 7.912, 8.278], [4.809, 2.727, 11.234], [2.138, 6.531, 7.455], [2.01, 1.713, 7.424], [8.852, 10.285, 8.953], [1.465, 8.089, 11.156], [0.647, 4.224, 11.023], [9.132, 2.225, 10.156], [3.814, 0.082, 8.304], [1.738, 9.137, 7.381], [0.077, 5.053, 9.703], [6.685, 10.349, 12.255], [6.662, 4.378, 10.608], [4.334, 10.447, 12.917], [6.434, 2.975, 11.438], [0.465, 4.179, 5.716], [3.65, 2.209, 5.439], [0.602, 5.126, 18.162], [6.955, 10.392, 23.76], [1.707, 3.381, 23.777], [7.019, 8.57, 19.571], [1.707, 10.385, 23.765], [4.15, 6.878, 23.826], [1.916, 8.61, 19.63], [5.579, 3.381, 22.286], [9.394, 3.385, 23.823], [6.954, 3.388, 23.754], [0.334, 10.386, 22.294], [9.396, 6.888, 23.817], [10.129, 9.782, 16.066], [4.589, 0.74, 16.163], [8.158, 10.232, 19.759], [0.48, 3.346, 20.21], [1.917, 5.215, 19.707], [9.882, 3.399, 18.484], [1.707, 6.888, 23.776], [4.15, 3.376, 23.821], [0.336, 3.387, 22.302], [9.55, 6.672, 18.101], [5.501, 5.005, 18.159], [9.72, 5.136, 22.008], [4.547, 10.413, 17.988], [1.743, 8.633, 21.814], [0.631, 10.375, 20.1], [5.687, 10.332, 20.082], [5.693, 8.751, 17.957], [6.991, 8.635, 21.809], [1.378, 8.647, 16.193], [9.718, 8.637, 22.002], [0.665, 6.903, 20.209], [1.746, 5.138, 21.821], [8.249, 8.636, 23.391], [2.999, 1.628, 23.399], [6.88, 1.504, 19.741], [3.093, 0.115, 19.421], [6.993, 5.143, 21.805], [5.11, 3.389, 16.993], [4.15, 10.378, 23.824], [8.272, 6.021, 16.529], [9.396, 10.386, 23.817], [8.246, 1.636, 23.388], [6.99, 1.636, 21.802], [1.897, 9.597, 11.361], [5.743, 6.948, 20.163], [9.718, 1.639, 22.004], [4.463, 1.629, 22.002], [6.223, 3.396, 20.241], [0.021, 7.159, 16.109], [4.468, 5.132, 22.011], [2.999, 8.628, 23.399], [8.247, 6.954, 19.682], [6.827, 5.277, 19.708], [8.246, 5.136, 23.391], [2.035, 1.795, 19.756], [5.58, 10.382, 22.291], [3.008, 3.502, 19.591], [5.084, 5.076, 15.612], [2.628, 6.937, 15.824], [1.743, 1.64, 21.814], [4.467, 8.63, 22.008], [6.953, 5.62, 13.62], [6.956, 6.887, 23.77], [8.514, 4.764, 18.725], [0.337, 6.886, 22.299], [5.585, 6.882, 22.296], [3.002, 5.129, 23.404], [1.369, 2.833, 16.034], [8.388, 8.478, 17.713], [5.489, 1.779, 18.294], [1.416, 8.745, 14.193], [5.821, 7.44, 15.185], [9.779, 3.145, 16.475], [0.927, 1.883, 18.027], [5.863, 1.041, 14.38], [8.514, 1.959, 18.67], [8.323, 8.232, 15.312], [3.012, 9.018, 17.483], [8.586, 6.47, 11.783], [9.419, 0.212, 12.509], [3.185, 3.343, 16.624], [6.675, 2.941, 15.796], [6.74, 2.858, 13.013], [0.528, 8.445, 18.231], [9.699, 10.433, 18.164], [1.192, 0.314, 13.078], [7.319, 10.166, 15.152], [2.267, 4.076, 11.061], [1.486, 1.175, 15.098], [0.05, 5.073, 12.236], [1.146, 6.295, 14.009], [4.411, 6.934, 17.132], [8.438, 4.372, 15.097], [4.603, 5.984, 10.58], [3.012, 6.82, 19.129]]}, "structure_after_r2SCAN": {"cell_angstrom": [10.5, 10.5, 29.0], "elements": "Si O O Si O O O O O O O O O O Si O O O O Si O Si O Si O O O Si O O Si O Si Si O O O O O Si O O Si Si Si Si Si O O O O O O Si Si O O O Si Si Si Si O O O O O O Si Si O O O O Hf O O Hf Hf O O Hf O O O O O Hf Hf O O Hf Hf O O Hf O O O O O Hf O O O Hf Hf Hf O O Hf O O O Hf O O O O O O O O Hf O Hf Hf Hf Hf O O O O O O O O Hf Hf Hf Hf O O O O O O Th O Th O Th O O O O O Th Th O O O O Th Th Th O O", "tags": "100111110011010010000000101011011001100100010100000110010011110011111001221221222221111112221121211121212221121212221122112211212111221212221111111111111111111111111111", "positions_angstrom": [[5.886, 5.745, 9.748], [6.033, 1.217, 6.21], [3.886, 8.082, 8.526], [3.993, 6.87, 11.883], [8.016, 8.517, 12.713], [-0.1, 7.861, 11.692], [9.833, 0.89, 9.652], [8.97, 6.104, 13.765], [4.447, 2.524, 7.937], [1.002, 2.716, 5.174], [2.669, 2.163, 12.654], [7.652, 2.136, 10.843], [8.086, 0.843, 7.896], [1.318, 7.767, 9.519], [3.244, 1.565, 8.467], [6.092, 9.52, 7.742], [6.98, 6.894, 9.97], [9.304, 9.105, 7.945], [6.905, 5.936, 5.939], [1.547, 9.244, 5.777], [5.449, 5.414, 8.189], [9.769, 4.477, 8.406], [0.288, 3.91, 7.306], [2.596, 6.413, 5.9], [1.01, 4.442, 14.709], [10.462, 9.365, 5.498], [8.15, 9.63, 10.277], [6.982, 0.121, 6.913], [5.053, 8.063, 12.154], [5.128, 9.711, 10.247], [2.14, 1.703, 5.788], [10.381, 2.883, 11.134], [5.124, 9.663, 11.852], [4.805, 9.402, 8.714], [7.857, 9.764, 5.844], [8.888, 3.288, 9.001], [3.846, 6.105, 13.316], [8.753, 5.523, 7.716], [1.642, 5.239, 5.302], [4.976, 6.309, 14.498], [5.622, 3.816, 6.038], [9.032, 7.354, 5.881], [8.516, 5.862, 6.152], [8.08, 9.957, 11.91], [4.952, 2.414, 6.386], [3.229, 2.753, 11.288], [9.152, 8.893, 6.31], [4.192, 6.049, 5.881], [2.104, 0.169, 5.236], [2.278, 7.878, 5.195], [9.487, 4.816, 5.291], [2.852, 1.862, 9.981], [2.437, 7.319, 11.776], [5.515, 5.344, 6.553], [2.284, 7.912, 8.278], [4.886, 2.805, 11.334], [2.138, 6.531, 7.455], [2.01, 1.713, 7.424], [8.846, 10.306, 8.952], [1.311, 8.263, 11.04], [0.712, 4.316, 10.988], [9.162, 2.263, 10.216], [3.814, 0.082, 8.304], [1.738, 9.137, 7.381], [0.109, 5.082, 9.65], [6.532, 10.459, 12.235], [6.672, 4.533, 10.609], [4.109, 10.413, 12.823], [6.494, 3.146, 11.475], [0.465, 4.179, 5.716], [3.65, 2.209, 5.439], [0.013, 5.476, 18.062], [6.377, 10.714, 23.682], [1.13, 3.703, 23.699], [6.468, 8.881, 19.51], [1.13, 10.707, 23.687], [3.573, 7.2, 23.748], [1.289, 8.917, 19.536], [5.002, 3.703, 22.208], [8.817, 3.707, 23.745], [6.377, 3.71, 23.675], [-0.243, 10.708, 22.215], [8.819, 7.21, 23.739], [9.589, 10.064, 15.961], [4.047, 0.702, 16.031], [7.599, 10.552, 19.677], [-0.146, 3.678, 20.098], [1.282, 5.537, 19.646], [9.341, 3.713, 18.29], [1.129, 7.21, 23.698], [3.573, 3.698, 23.743], [-0.241, 3.709, 22.224], [8.941, 6.956, 17.944], [4.952, 5.342, 18.15], [9.142, 5.458, 21.93], [3.97, 10.716, 17.964], [1.166, 8.955, 21.735], [0.044, 10.66, 19.997], [5.132, 10.664, 20.029], [5.105, 9.064, 17.959], [6.414, 8.957, 21.73], [0.837, 8.975, 16.08], [9.14, 8.959, 21.924], [0.077, 7.234, 20.155], [1.169, 5.46, 21.742], [7.672, 8.958, 23.312], [2.421, 1.95, 23.32], [6.354, 1.814, 19.652], [2.534, 0.512, 19.384], [6.415, 5.465, 21.726], [4.577, 3.707, 17.016], [3.572, 10.7, 23.746], [7.737, 6.345, 16.389], [8.818, 10.708, 23.738], [7.668, 1.958, 23.309], [6.412, 1.958, 21.724], [1.683, 9.794, 11.176], [5.198, 7.264, 20.09], [9.141, 1.961, 21.925], [3.886, 1.951, 21.924], [5.671, 3.694, 20.149], [-0.527, 7.482, 15.865], [3.891, 5.454, 21.933], [2.421, 8.95, 23.321], [7.693, 7.251, 19.572], [6.302, 5.584, 19.646], [7.669, 5.458, 23.312], [1.436, 2.134, 19.676], [5.003, 10.704, 22.213], [2.402, 3.845, 19.54], [4.418, 5.34, 15.672], [2.09, 7.232, 15.883], [1.165, 1.962, 21.736], [3.889, 8.952, 21.93], [6.393, 5.961, 13.82], [6.379, 7.209, 23.692], [7.935, 5.042, 18.586], [-0.24, 7.208, 22.221], [5.008, 7.204, 22.218], [2.424, 5.451, 23.326], [0.953, 2.947, 15.954], [7.797, 8.788, 17.596], [5.013, 2.016, 18.156], [1.114, 9.01, 14.095], [5.162, 7.737, 15.264], [9.391, 3.512, 16.252], [0.326, 2.138, 17.942], [5.316, 1.206, 14.356], [7.953, 2.275, 18.498], [7.775, 8.442, 15.207], [2.381, 9.322, 17.537], [8.558, 6.607, 11.62], [9.267, 0.367, 12.446], [2.72, 3.265, 16.762], [5.991, 3.126, 15.708], [6.859, 3.208, 13.046], [-0.076, 8.696, 18.11], [9.117, 10.712, 18.045], [1.064, 0.491, 12.939], [6.813, 10.405, 15.122], [2.324, 4.12, 10.988], [1.077, 1.282, 15.02], [0.164, 5.272, 12.121], [0.89, 6.458, 14.032], [3.839, 7.264, 17.232], [7.748, 4.515, 14.926], [4.511, 6.011, 10.615], [2.421, 7.115, 19.128]]}, "run_times": ["melt and quench of 2 cells with the learned potential PET-MAD, 64 runs (168 atoms): 2,776 to 5,001 s each on 4 vCPUs (AMD EPYC, Intel Xeon).", "r²SCAN relaxation, 127 runs (168 atoms): 162 to 802 s each on 16 vCPUs (AMD EPYC, Intel Xeon).", "HSE06 single point, 4 runs (168 atoms): 509 to 933 s each on 16 vCPUs (AMD EPYC, Intel Xeon)."]}